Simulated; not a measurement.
{"formula": "SrCa3Se4", "space_group": "P4/mmm", "property": "orbital make-up of the electronic states", "method": {"name": "r²SCAN+rVV10, with Löwdin's projections of the states", "program": "our DFT code", "known_error": "In our tests on 61 crystals, our DFT code and VASP agreed within 0.05 eV on a centre and 1 point on a share nine times in ten, but another choice of orbitals often changes a share by 10 to 60% of itself, and typically moves a centre by 0.1 eV, or by 0.3 for an early metal's d and 0.7 for a metal's p."}, "notes": ["Our DFT code projects the states on free atoms' orbitals, made orthogonal by Löwdin's method, and our own script averages over energy, so counts and shares are approximate.", "A shell's centre is the mean energy of the middle 80% of its filled states, over all its element's atoms, and its marks are the means around their 10% and 90% points. Its count includes its share of the bonds, so a formally empty shell has one too.", "Energies are from the valence-band top, and states are counted down to −17 eV. A shell may have gaps between its marks, so its centre is a mean and needn't be a level. Weight in a distant band can pull a mark far out, and the centre too.", "The shares of the highest filled and the lowest empty state are means over any states that are degenerate with them. Those within 0.3 eV can differ, since a flatter band nearby can outweigh that state.", "The rest of the states lies in shells that aren't named, such as most elements' outer s, or in no orbital, as between the atoms. Most metals' empty p shells aren't projected on, so their neighbours' counts and shares take in part of that weight.", "The empty d shells of Sr and Ca are projected on for the shares, and not for the counts.", "The d shells of Sr and Ca are wide enough to take in part of the neighbours' states, so their weight in the filled states can be too high.", "These states are calculated without spin–orbit coupling, which would split Se 4p.", "The remaining notes are on the crystal's structure and ground state.", "The gap in r²SCAN+rVV10 is typically 20 to 30% too narrow, by our tests."], "caution": "The crystal's structure or ground state is in some doubt; see the notes after the results.", "values": {"filled_shells": {"Se 4p": {"electrons_per_atom": 5.4, "centre_eV": -1.45, "lower_mark_eV": -2.5, "upper_mark_eV": -0.7}}, "shares_within_0.3_eV_of_the_valence_band_top_percent": {"Se 4p": 94, "Ca 3d": 3, "Sr 4d": 1, "the rest": 1}, "shares_within_0.3_eV_of_the_conduction_band_bottom_percent": {"Ca 3d": 65, "Sr 4d": 29, "Se 4p": 2, "the rest": 5}, "shares_of_the_highest_filled_state_percent": {"Se 4p": 99, "the rest": 1}, "shares_of_the_lowest_empty_state_percent": {"Ca 3d": 64, "Sr 4d": 32, "the rest": 4}}, "structure": {"cell": {"a": 4.247, "c": 11.979}, "sites": [["Sr", "1a", 0, 0, 0], ["Ca", "1b", 0, 0, 0.5], ["Ca", "2h", 0.5, 0.5, 0.2536], ["Se", "1c", 0.5, 0.5, 0], ["Se", "1d", 0.5, 0.5, 0.5], ["Se", "2g", 0, 0, 0.256]], "relaxed_in": "r²SCAN+rVV10", "starting_structure": "a calculated one from the Open Quantum Materials Database"}, "ground_state": {"method": "r²SCAN+rVV10", "program": "our DFT code", "energy_above_hull_meV_per_atom": 18, "magnetic_order": "none"}, "notes_on_the_results": {"notes": ["The remaining notes are on the crystal's structure and ground state.", "Another structure of this formula, one from Alexandria in space group Cmmm, lies 6 meV per atom below the crystal."]}, "run_times": {"this_property": ["Our DFT code, r²SCAN+rVV10 single point with density of states, 2 runs (8 atoms, 108 k-points, 845-point k-mesh for the density of states): 10 to 11 s each on 16 vCPUs (AMD EPYC).", "Of these, the runs added for the analysis of the shells (methods run: r²SCAN+rVV10) used 2.7 vCPU-minutes.", "Of these, the runs added for the analysis of the band edges (methods run: r²SCAN+rVV10) used 2.9 vCPU-minutes.", "A calculation may also rest on runs that weren't added for it."]}}